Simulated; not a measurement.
{"material": "amorphous SiO₂/largely crystalline HfO₂ with an oxide layer of Zr, at 3.6×10¹⁴ cations/cm²", "family": "thinner and thicker dipole layers between amorphous silica and largely crystalline hafnia", "design": {"dopant": "Zr", "codopant": null, "share": 50, "cations": 4}, "added_cations_1e14_per_cm2": {"Zr": 3.63}, "method": "Learned potentials made this structure. NEP89 quenched the two films, and PET-MAD relaxed them, and then, with every mass set to 25 u, melted the middle of the stack at 5000 K, held it at 3200 K for 4.5 ps, cooled it to 1400 K in 9 ps and then to 100 K, and relaxed it. r²SCAN at 500 eV (PAW, Γ point, dipole correction) then relaxed it for up to 12 steps, towards 0.12 eV/Å. Atoms tagged 0 stayed where the potentials put them, and those tagged 2 moved as one body. The undoped stacks' and crystalline oxides' values were calculated beforehand in the DFT code, with the same PAW files. A threshold shift is the vacuum step of a blank, which is the same stack with a layer of HfO₂, less this stack's. The blank's layer has as many cations as this one. What HSE06 adds to the blank is taken from a blank with eight. No cell was tested for whether bonds still join the silica to the hafnia.", "check_against_measurements": "At this dose the method failed its check. With La, Al and Y, mean shifts from the blank were 0.165 V off, where predicting no shift gives 0.166, though the three came out in the measured order. From the stack with no layer, which wasn't the check's zero, they were 0.05 V off. The measured values were interpolated or scaled from other doses, and the other elements and quantities are unchecked at this one. No measured shift was compared for Zr.", "limits": "There is no silicon channel, gate metal or fixed charge, and the layer was put at the interface by hand. The potentials have no explicit long-range electrostatics. PET-MAD's energies favour large dipoles more than r²SCAN's do, so it probably exaggerates differences between layers. The slab's free faces can set its gap. The melt's height is fixed by an assumed volume for each oxide, which the added thickness mostly repeats.", "note": "This is one small glass. Its step scatters from glass to glass by 0.6 to 1.2 V, depending on the layer, so only the mean of many is a prediction. A state's shares are as the DFT code divides it among the atoms, and another division would give other shares.", "zero_of_the_shifts": "The blank only adds HfO₂ to HfO₂, which should shift nothing, yet its vacuum step lies 0.21 ± 0.05 V from that of the stack with no layer, for an unknown cause. So the zero of these shifts is unsure by about that much, and those from the blank were mostly more negative than the measured ones. This layer's mean shift is negative from the blank and positive from the stack with no layer, so the calculation doesn't show which way it moves a threshold.", "threshold_shift_of_all_cells_V": {"mean": -0.005, "standard_error": 0.066, "cells": 126, "mean_from_the_stack_with_no_layer": 0.207}, "r2SCAN": {"vacuum_step_hafnia_less_silica_eV": -2.206, "slab_gap_eV": 3.99, "highest_filled_state_shares": {"O": 0.95, "Si": 0.0, "Hf": 0.04, "Zr": 0.01}, "lowest_empty_state_shares": {"O": 0.4, "Si": 0.0, "Hf": 0.57, "Zr": 0.03}, "threshold_shift_V": 0.777, "largest_force_left_eV_per_angstrom": 0.111, "dopants": {"Zr": {"effective_coordination_number": 4.96, "oxygen_bond_angstrom": 2.059, "share_of_its_oxygens_on_Si": 0.24, "share_of_its_oxygens_on_Hf": 0.86}}, "Si_O_Si_bridges": 45, "oxygens_on_one_Si": 6, "O_O_bonds": 0}, "structure_from_the_learned_potentials": {"cell_angstrom": [10.5, 10.5, 28.0], "elements": "O O O O O Si Si O O O O O O O Si O O Si O O O Si Si Si Si O O Si O O O Si O Si O O O O O O O Si O O O Si O Si O O Si Si O O Si O Si O O Si Si O O O Si O Si O O Si O Si O O O O Hf Hf O Hf Hf O O O O O O O O Hf O O Hf Hf O Hf O Hf Hf O O O Hf O Hf Hf O Hf O Hf O O O O Hf O Hf Hf O Hf O Hf O Hf O O O O O O O O O O O O O O O Hf Hf Hf O O O Zr O O O O Zr Zr O O Zr O", "tags": "000100001100000111100001011101001111100100100110101111101101001110011110211212212211111222212122211111211222112122121222111211122212112221212112111111111111", "positions_angstrom": [[8.595, 2.858, 5.276], [7.49, 2.323, 7.586], [4.572, 2.184, 7.871], [4.807, 3.908, 12.076], [8.938, 7.068, 8.528], [7.246, 3.088, 6.177], [4.482, 1.883, 6.281], [7.182, 4.684, 6.46], [8.192, 3.418, 12.154], [5.12, 0.035, 9.199], [0.291, 10.341, 7.941], [3.583, 8.041, 5.824], [9.866, 8.601, 6.234], [5.073, 6.066, 6.388], [10.054, 2.414, 5.878], [10.43, 4.568, 11.655], [5.024, 6.302, 11.539], [5.038, 1.646, 9.301], [4.074, 1.908, 10.617], [5.875, 2.416, 5.597], [7.478, 7.368, 6.426], [3.532, 6.531, 6.428], [8.811, 2.454, 8.508], [5.462, 7.783, 11.088], [6.568, 6.095, 6.963], [8.964, 3.653, 9.557], [2.836, 10.117, 10.6], [5.346, 2.529, 11.467], [2.935, 6.519, 7.949], [3.582, 4.806, 9.807], [10.207, 0.818, 5.54], [3.209, 9.513, 6.412], [2.523, 5.317, 12.075], [4.252, 8.83, 13.62], [0.83, 0.324, 12.087], [3.19, 1.132, 13.014], [8.961, 1.125, 9.345], [2.65, 5.409, 5.614], [6.499, 6.269, 8.584], [6.256, 2.484, 10.039], [4.184, 0.282, 6.036], [2.167, 3.931, 6.156], [1.18, 5.852, 9.833], [8.343, 9.506, 8.053], [10.048, 2.59, 7.488], [7.709, 6.729, 9.599], [6.262, 1.74, 12.544], [9.527, 10.202, 8.95], [8.206, 5.707, 10.74], [0.786, 3.398, 5.452], [3.968, 5.099, 11.362], [2.419, 0.012, 12.135], [9.842, 9.476, 10.379], [4.412, 8.14, 9.918], [1.056, 5.73, 11.473], [2.064, 4.099, 7.79], [3.834, 9.556, 9.453], [2.704, 9.158, 13.071], [1.741, 9.798, 5.816], [8.955, 4.304, 11.033], [8.673, 8.107, 7.258], [3.147, 9.31, 8.014], [0.618, 7.067, 12.24], [5.273, 8.787, 12.344], [9.839, 10.202, 11.855], [3.262, 2.797, 5.751], [2.335, 5.307, 8.861], [6.98, 7.881, 10.502], [8.691, 0.832, 11.79], [7.89, 1.903, 12.686], [9.528, 9.364, 13.23], [0.245, 10.005, 6.35], [3.883, 2.683, 22.657], [1.787, 1.399, 18.298], [3.028, 6.506, 17.587], [1.441, 2.682, 22.718], [1.077, 9.922, 17.262], [2.59, 4.432, 22.292], [9.091, 7.931, 20.703], [9.078, 10.451, 15.059], [0.002, 6.181, 21.193], [9.131, 9.686, 22.654], [5.178, 8.0, 16.928], [1.973, 4.26, 17.967], [1.538, 6.508, 15.342], [5.119, 9.669, 19.026], [6.348, 6.14, 15.07], [9.131, 2.686, 22.656], [6.689, 2.684, 22.711], [2.59, 0.931, 22.291], [6.37, 0.934, 20.892], [4.996, 6.185, 19.159], [7.836, 4.433, 22.285], [3.851, 4.584, 18.559], [1.441, 9.68, 22.716], [0.004, 2.683, 21.187], [9.093, 0.94, 20.7], [6.09, 2.712, 16.961], [8.732, 0.987, 18.502], [10.089, 2.729, 18.908], [4.869, 4.547, 16.867], [2.135, 2.434, 15.621], [2.59, 7.93, 22.293], [7.672, 4.03, 16.691], [1.043, 6.05, 17.185], [5.252, 6.184, 21.183], [6.366, 4.434, 20.894], [7.837, 7.932, 22.285], [7.511, 1.041, 16.804], [8.064, 5.813, 15.83], [3.843, 0.934, 20.706], [8.412, 1.603, 14.181], [6.69, 6.184, 22.709], [3.883, 9.686, 22.663], [9.184, 7.973, 18.628], [3.842, 7.938, 20.706], [4.021, 7.968, 18.643], [7.84, 0.934, 22.283], [1.118, 0.932, 20.902], [0.006, 9.681, 21.187], [10.245, 6.083, 19.082], [0.926, 2.73, 17.078], [7.56, 2.678, 18.808], [5.252, 2.683, 21.184], [4.015, 7.357, 14.238], [2.805, 10.466, 16.458], [10.087, 0.945, 16.824], [1.116, 4.434, 20.906], [1.443, 6.181, 22.724], [3.886, 6.184, 22.66], [10.223, 9.838, 19.031], [6.691, 9.684, 22.711], [8.113, 6.496, 17.696], [5.049, 0.844, 17.06], [9.088, 4.439, 20.701], [3.839, 4.437, 20.703], [9.131, 6.183, 22.665], [2.523, 9.304, 18.677], [1.118, 7.928, 20.904], [6.354, 9.749, 16.874], [5.252, 9.684, 21.188], [8.823, 4.297, 18.508], [0.287, 7.944, 17.407], [6.368, 7.934, 20.894], [10.156, 4.52, 16.857], [3.633, 0.676, 18.481], [5.219, 2.508, 15.206], [4.7, 2.714, 18.814], [7.727, 9.164, 15.577], [9.408, 6.662, 14.71], [0.439, 7.706, 14.12], [4.586, 6.399, 15.812], [7.786, 9.496, 18.354], [4.824, 9.897, 14.697], [3.726, 1.23, 14.981], [0.391, 9.479, 15.345]]}, "structure_after_r2SCAN": {"cell_angstrom": [10.5, 10.5, 28.0], "elements": "O O O O O Si Si O O O O O O O Si O O Si O O O Si Si Si Si O O Si O O O Si O Si O O O O O O O Si O O O Si O Si O O Si Si O O Si O Si O O Si Si O O O Si O Si O O Si O Si O O O O Hf Hf O Hf Hf O O O O O O O O Hf O O Hf Hf O Hf O Hf Hf O O O Hf O Hf Hf O Hf O Hf O O O O Hf O Hf Hf O Hf O Hf O Hf O O O O O O O O O O O O O O O Hf Hf Hf O O O Zr O O O O Zr Zr O O Zr O", "tags": "000100001100000111100001011101001111100100100110101111101101001110011110211212212211111222212122211111211222112122121222111211122212112221212112111111111111", "positions_angstrom": [[8.595, 2.858, 5.276], [7.49, 2.323, 7.586], [4.572, 2.184, 7.871], [4.745, 3.875, 12.096], [8.938, 7.068, 8.528], [7.246, 3.088, 6.177], [4.482, 1.883, 6.281], [7.182, 4.684, 6.46], [8.156, 3.43, 12.148], [5.11, 0.031, 9.228], [0.291, 10.341, 7.941], [3.583, 8.041, 5.824], [9.866, 8.601, 6.234], [5.073, 6.066, 6.388], [10.054, 2.414, 5.878], [10.425, 4.522, 11.644], [5.032, 6.247, 11.508], [5.014, 1.644, 9.302], [4.033, 1.895, 10.611], [5.875, 2.416, 5.597], [7.478, 7.368, 6.426], [3.532, 6.531, 6.428], [8.811, 2.454, 8.508], [5.459, 7.739, 11.09], [6.568, 6.095, 6.963], [8.941, 3.653, 9.556], [2.777, 10.091, 10.56], [5.3, 2.518, 11.461], [2.935, 6.519, 7.949], [3.565, 4.783, 9.81], [10.207, 0.818, 5.54], [3.209, 9.513, 6.412], [2.496, 5.316, 12.074], [4.126, 8.649, 13.588], [0.751, 0.232, 12.101], [3.088, 1.043, 12.983], [8.975, 1.128, 9.348], [2.65, 5.409, 5.614], [6.499, 6.269, 8.584], [6.218, 2.497, 10.044], [4.184, 0.282, 6.036], [2.167, 3.931, 6.156], [1.168, 5.841, 9.823], [8.343, 9.506, 8.053], [10.048, 2.59, 7.488], [7.71, 6.729, 9.596], [6.226, 1.724, 12.525], [9.527, 10.202, 8.95], [8.218, 5.718, 10.744], [0.786, 3.398, 5.452], [3.94, 5.074, 11.36], [2.338, -0.078, 12.09], [9.795, 9.443, 10.364], [4.403, 8.138, 9.943], [1.032, 5.699, 11.452], [2.064, 4.099, 7.79], [3.826, 9.544, 9.449], [2.646, 9.074, 13.005], [1.741, 9.798, 5.816], [8.942, 4.302, 11.025], [8.673, 8.107, 7.258], [3.147, 9.31, 8.014], [0.538, 7.038, 12.183], [5.24, 8.668, 12.402], [9.752, 10.17, 11.826], [3.262, 2.797, 5.751], [2.335, 5.307, 8.861], [6.974, 7.872, 10.514], [8.656, 0.849, 11.756], [7.847, 1.91, 12.649], [9.337, 9.299, 13.14], [0.245, 10.005, 6.35], [3.432, 2.389, 22.546], [1.434, 1.113, 18.204], [2.706, 6.224, 17.435], [0.99, 2.388, 22.606], [0.746, 9.67, 17.2], [2.14, 4.138, 22.181], [8.64, 7.638, 20.592], [8.78, 10.342, 14.994], [-0.449, 5.887, 21.082], [8.68, 9.393, 22.542], [4.907, 7.707, 16.838], [1.595, 4.013, 17.911], [1.125, 6.323, 15.25], [4.717, 9.394, 18.951], [6.066, 5.77, 14.96], [8.68, 2.392, 22.545], [6.238, 2.39, 22.599], [2.139, 0.638, 22.18], [5.92, 0.64, 20.781], [4.609, 5.903, 19.056], [7.386, 4.139, 22.173], [3.482, 4.302, 18.458], [0.99, 9.386, 22.605], [-0.447, 2.39, 21.076], [8.642, 0.646, 20.588], [5.775, 2.46, 16.907], [8.342, 0.673, 18.367], [9.722, 2.466, 18.801], [4.567, 4.255, 16.813], [1.884, 2.248, 15.593], [2.139, 7.636, 22.182], [7.367, 3.729, 16.621], [0.703, 5.814, 17.074], [4.801, 5.89, 21.072], [5.915, 4.14, 20.782], [7.386, 7.639, 22.174], [7.206, 0.771, 16.601], [7.819, 5.445, 15.635], [3.392, 0.64, 20.594], [8.35, 1.591, 14.148], [6.239, 5.89, 22.598], [3.432, 9.392, 22.552], [8.785, 7.703, 18.492], [3.391, 7.644, 20.595], [3.682, 7.696, 18.522], [7.389, 0.64, 22.172], [0.668, 0.639, 20.79], [-0.445, 9.387, 21.075], [9.796, 5.771, 18.968], [0.598, 2.477, 17.002], [7.191, 2.357, 18.697], [4.802, 2.39, 21.073], [3.82, 7.191, 14.198], [2.489, 10.204, 16.371], [9.761, 0.728, 16.748], [0.666, 4.14, 20.795], [0.992, 5.887, 22.613], [3.435, 5.89, 22.549], [9.817, 9.572, 18.925], [6.24, 9.39, 22.6], [7.804, 6.279, 17.418], [4.733, 0.612, 16.973], [8.637, 4.146, 20.59], [3.388, 4.144, 20.592], [8.68, 5.889, 22.554], [2.168, 9.008, 18.566], [0.668, 7.634, 20.793], [5.989, 9.494, 16.522], [4.801, 9.391, 21.076], [8.49, 4.012, 18.394], [-0.049, 7.676, 17.37], [5.917, 7.641, 20.783], [9.827, 4.273, 16.699], [3.299, 0.399, 18.378], [4.959, 2.279, 15.121], [4.323, 2.435, 18.756], [7.412, 8.994, 15.284], [9.019, 6.412, 14.437], [0.038, 7.535, 14.036], [4.336, 6.107, 15.721], [7.424, 9.208, 18.114], [4.662, 9.676, 14.743], [3.447, 1.051, 14.96], [0.008, 9.238, 15.331]]}, "run_times": ["melt and quench of 2 cells with the learned potential PET-MAD, 64 runs (156 atoms): 1,876 to 5,556 s each on 4 vCPUs (AMD EPYC, Intel Xeon).", "r²SCAN relaxation, 128 runs (156 atoms): 100 to 693 s each on 16 vCPUs (AMD EPYC, Intel Xeon).", "HSE06 single point, 4 runs (156 atoms): 367 to 879 s each on 16 vCPUs (AMD EPYC, Intel Xeon)."]}